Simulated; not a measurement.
{"film": "amorphous Ga–Zn oxide (Ga:Zn = 1:2)", "defect": "one added H", "method": "Plane-wave PAW DFT in VASP 6.6.1, with the potentials In_d, Ga_d_GW, Zn, O and H, at 450 eV, in a periodic amorphous cell of about 72 metal atoms, made self-consistent at the one k-point (¼, ¼, ¼). Each run begins with a rough one in PBEsol, which in a charged cell gives a BRMIX warning, as it starts from neutral atoms. Every run is a single point at a structure that r²SCAN relaxed in our DFT code, in a cell that a learned potential had quenched. A defect's structure is a minimum from a search about one site. It needn't be the lowest there, nor its charge the stable one. The cell has one defect for about 100 O, and a uniform background cancels any charge. Its O are matched to the perfect film's by the least movement, which also names any vacant site, and a distance from the defect is from the nearest of that site and its H. r²SCAN and LAK are meta-GGAs, and HSE06 is a screened hybrid. A hyperfine coupling, as ESR or ENDOR sees it, is between the cell's one unpaired electron and a nucleus, with the atoms at rest, scalar relativity and no spin–orbit coupling. It has an isotropic (Fermi contact) part and a dipolar one, and its principal values include both. The core's polarisation is included for O, and left out for the metals. The nuclear g-factors are 5.586 for ¹H, −0.758 for ¹⁷O, 1.231 for ¹¹⁵In, 1.344 for ⁶⁹Ga and 0.350 for ⁶⁷Zn, from PySCF's table. An atom's spin is that within its own sphere, so the atoms' spins add up to less than one, and H's small sphere holds only about 37% of a neutral H atom's. The spread is the share of the atoms over which the spin lies, by the participation ratio of their spins' sizes. The pattern's standard deviation is that in field of all the ESR lines together, resolved splittings included, from the couplings of all the cell's In, Ga and H, taken as those isotopes, over all directions, at a g of 2 and in a much greater field. It isn't one line's width, and where one nucleus gives most of it, ESR may see separate lines. In, Ga and Zn count as bonded to O within 2.65, 2.35 and 2.5 Å, and to H within 2.45, 2.2 and 2.25, and H to O within 1.3.", "film's_making": "The film is modelled by 7 cubic, periodic and stoichiometric cells of 156 atoms, with no surface and no hydrogen of their own. A learned potential cooled each from a melt, at 30 K/ps from 1,900 to 700 K, at no pressure. Most compositions were cooled more slowly, but those like this one then tend to crystallise. 1 more of this film's cells was dropped for beginning to crystallise. r²SCAN relaxed the cells to zero pressure, though a cube keeps a shear stress of about 1 GPa, and aged them: it put a vacancy (neutral, and +2) or a proton at each O, or a hydride beside each metal atom, relaxed, undid that and relaxed again, and kept any form that was over 0.04 eV lower with no O–O or metal–metal bond. A wider search can still find lower ones. A sputtered or ALD film isn't made so, and its structure may differ.", "known_errors": "Such a form is almost never the stable one, and many sites have none. Of about 2,100, 99% lay over the mean of the two neighbouring charges in HSE06, and a neutral H atom by 1.7 to 3.2 eV. In eight small radicals in r²SCAN, each element's largest principal values were on average within 3% of those of PySCF with all electrons. In another, whose spin lies in a p orbital of O, r²SCAN's isotropic part there was 50% too large, and HSE06's 4%. At a Zn with spin in its d shell, the core's term that is left out can exceed the isotropic coupling. In six defects' cells in r²SCAN, four k-points moved the largest isotropic coupling by at most 3%, though in three the gap closed, so a larger cell, which wasn't tried, might not hold the electron so. LAK's and HSE06's values are at r²SCAN's structure, and would differ at their own. No second code has repeated a film.", "lab_check": "Against the largest principal values at ten nuclei, of interstitial Zn in ZnSe, H in CaF₂, muonium in MgO and the radicals ZnH, GaO and InO, HSE06's median miss was 5%, with eight within 30%, which passes our bars of 15% and three quarters. r²SCAN's was 5%, and LAK's 6%. But the only Ga and In among them, in GaO and InO, were 46 and 68% too small in HSE06, 30 and 44% in r²SCAN, and 10 and 12% in LAK. We found no measured coupling of a vacancy, or in a film.", "series": "Hyperfine couplings: added H atoms in amorphous Ga–Zn oxide (Ga:Zn = 1:2)", "cell": {"name": "cell 5, site 116", "atoms_with_no_defect": "Ga24 Zn48 O84", "side_Å": 12.67, "film's_density_g/cm³": 5.14}, "charge": "0", "hydrogen_is": "H on metal", "about_this_form": ["This form is a minimum in r²SCAN, but not in HSE06. Relaxing it in HSE06 in our DFT code led to another structure, with a move of 1.6 Å and a formation energy about 2.0 eV lower, whose highest electron lies in the conduction band. All values here, HSE06's included, are at r²SCAN's structure."], "electrons": "one fewer than O²⁻, OH⁻, H⁻ and H₂ need, as with a neutral H atom or a hole on O", "spin's_spread": {"r²SCAN": 0.03, "LAK": 0.03, "HSE06": 0.027}, "atom_with_the_most_spin_in_its_sphere": {"r²SCAN": "H 156", "LAK": "H 156", "HSE06": "H 156"}, "nuclei,_which_are_any_H_and_the_atoms_with_the_most_spin_or_contact_density": [{"nucleus": "¹H of atom 156", "neighbours_(and_how_many_O_each_metal_has)": "Zn at 1.81 Å (4 O); nearest O at 2.17 and 2.25 Å", "spin_in_s,_p_and_d": {"r²SCAN": "0.259 0.001 0.000", "LAK": "0.262 0.001 0.000", "HSE06": "0.275 0.000 0.000"}, "isotropic_coupling_MHz": {"HSE06": 1046}, "principal_values_MHz": {"HSE06": [1039, 1048, 1051]}}, {"nucleus": "¹⁷O of atom 117", "neighbours_(and_how_many_O_each_metal_has)": "Ga at 1.84 Å (4 O), Zn at 1.96 Å (4 O), Zn at 2.01 Å (4 O); H at 2.17 Å", "from_the_defect_Å": 2.17, "in_the_perfect_film": "Ga at 1.82 Å (4 O), Zn at 1.95 Å (4 O), Zn at 1.96 Å (4 O)", "moved_from_there_Å": 0.27, "spin_in_s,_p_and_d": {"r²SCAN": "0.008 0.170 0.000", "LAK": "0.008 0.184 0.000", "HSE06": "0.008 0.170 0.000"}, "isotropic_coupling_MHz": {"HSE06": -57}, "principal_values_MHz": {"HSE06": [-24, -24, -124]}}, {"nucleus": "¹⁷O of atom 116", "neighbours_(and_how_many_O_each_metal_has)": "Ga at 1.85 Å (4 O), Ga at 1.89 Å (5 O), Zn at 1.97 Å (4 O); H at 2.25 Å", "from_the_defect_Å": 2.25, "in_the_perfect_film": "Ga at 1.86 Å (4 O), Ga at 1.88 Å (5 O), Zn at 1.96 Å (4 O)", "moved_from_there_Å": 0.14, "spin_in_s,_p_and_d": {"r²SCAN": "0.004 0.076 0.000", "LAK": "0.004 0.079 0.000", "HSE06": "0.004 0.071 0.000"}, "isotropic_coupling_MHz": {"HSE06": -31.1}, "principal_values_MHz": {"HSE06": [-16.6, -16.9, -59.8]}}, {"nucleus": "⁶⁷Zn of atom 52", "neighbours": "O at 1.95, 1.98, 2.01 and 2.06 Å; H at 1.81 Å; nearest metal Ga at 2.89 Å", "from_the_defect_Å": 1.81, "in_the_perfect_film": "O at 1.94, 1.95, 1.98 and 2.03 Å; nearest metal Ga at 2.86 Å", "moved_from_there_Å": 0.07, "spin_in_s,_p_and_d": {"r²SCAN": "-0.006 0.004 0.047", "LAK": "-0.007 0.002 0.049", "HSE06": "-0.005 0.006 0.040"}, "isotropic_coupling_MHz": {"HSE06": -24.5}, "principal_values_MHz": {"HSE06": [-12.2, -27.0, -34.4]}}, {"nucleus": "⁶⁹Ga of atom 21", "neighbours": "O at 1.84, 1.84, 1.87 and 1.88 Å; nearest metal Ga at 3.02 Å", "from_the_defect_Å": 2.66, "in_the_perfect_film": "O at 1.82, 1.85, 1.87 and 1.88 Å; nearest metal Zn at 3.04 Å", "moved_from_there_Å": 0.05, "spin_in_s,_p_and_d": {"r²SCAN": "-0.002 -0.004 0.000", "LAK": "-0.003 -0.005 0.000", "HSE06": "-0.002 -0.004 -0.001"}, "isotropic_coupling_MHz": {"HSE06": -39.0}, "principal_values_MHz": {"HSE06": [-37.9, -38.6, -40.5]}}, {"nucleus": "⁶⁷Zn of atom 33", "neighbours": "O at 1.94, 1.95, 1.98 and 2.04 Å; nearest metal Zn at 2.76 Å", "from_the_defect_Å": 2.41, "in_the_perfect_film": "O at 1.94, 1.95, 1.97 and 2.04 Å; nearest metal Zn at 2.74 Å", "moved_from_there_Å": 0.05, "spin_in_s,_p_and_d": {"r²SCAN": "-0.002 -0.002 0.007", "LAK": "-0.002 -0.002 0.007", "HSE06": "-0.002 -0.002 0.006"}, "isotropic_coupling_MHz": {"HSE06": -10.0}, "principal_values_MHz": {"HSE06": [-8.3, -10.7, -11.1]}}, {"nucleus": "⁶⁷Zn of atom 46", "neighbours": "O at 1.90, 1.97, 2.01 and 2.07 Å; nearest metal Ga at 2.74 Å", "from_the_defect_Å": 2.32, "in_the_perfect_film": "O at 1.90, 1.96, 2.02 and 2.07 Å; nearest metal Ga at 2.73 Å", "moved_from_there_Å": 0.06, "spin_in_s,_p_and_d": {"r²SCAN": "-0.003 -0.002 0.008", "LAK": "-0.003 -0.002 0.007", "HSE06": "-0.003 -0.002 0.006"}, "isotropic_coupling_MHz": {"HSE06": -12.3}, "principal_values_MHz": {"HSE06": [-10.5, -12.7, -13.8]}}], "ESR_pattern's_standard_deviation_mT": {"whole": {"r²SCAN": 18.0, "LAK": 18.1, "HSE06": 18.8}, "without_the_nucleus_that_adds_most": {"r²SCAN": 1.8, "LAK": 2.1, "HSE06": 1.7}}, "run_times": ["r²SCAN single point with spin, and hyperfine couplings, in VASP (157 atoms): 908 s on 16 vCPUs (Intel Xeon).", "LAK single point with spin, and hyperfine couplings, in VASP (157 atoms): 1,964 s on 16 vCPUs (AMD EPYC).", "HSE06 single point with spin, and hyperfine couplings, in VASP (157 atoms): 3,490 s on 32 vCPUs (AMD EPYC)."]}